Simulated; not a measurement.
{"material": "ZrO2, as a (001) film at 0% biaxial strain", "series": ["Fluorite oxides, in a cell of 32 formula units, as a (001) film at 0% strain: the host changes", "ZrO2, in a cell of 32 formula units, as a film at 0% strain: the film's plane changes", "ZrO2, in a cell of 32 formula units, as a (001) film: the strain changes"], "method": "Plane-wave PAW DFT in our DFT code, with static nuclei, in a neutral periodic cell of 32 formula units, Zr32O64. Structures were searched with the learned potential PET-MAD, which also proposed the steps, and relaxed on r²SCAN+rVV10's forces at the k-point (¼, ¼, ¼). Values in r²SCAN, PBEsol and LDA are each relaxed again in that functional, on its own lattice, and HSE06's are single points on the r²SCAN+rVV10 structures. Energies, gaps and charges are taken on four k-points that include Γ, after a search for lower electronic states, which also tries spin in the main method, and in the others if the gap is narrow. A gap is between the last filled and the first empty level there, a defect's included. The smooth cutoff is centred at 570 eV, or 510 eV in HSE06. The film is a bulk cell with no surfaces, whose plane is held at this strain from the same composition's stress-free polar phase (positive is tensile). It can stretch and shear out of that plane. The polar phase's long axis is a, its polar and spacer layers alternate along b, and its polar axis is c. Space groups are those of the pure oxides. Each phase was tested for a plateau by relaxing its atoms further, towards 0.001 eV/Å, and then its cell if they moved, and any fall of over 0.5 meV per formula unit was kept. The RPA (with screening to 400 eV) and G₀W₀ are single points on r²SCAN's orbitals, with the r²SCAN+rVV10 structures folded back to their small cells (4×4×4 k-points for 12 atoms). Coordinations are Hoppe's effective ones, with their weighted bond lengths. Each rival phase is clamped to the same plane, in the lowest of the orientations that fit it best. The polar phase has the film's named orientation, and is listed again in its own lowest one, which is the fair match for its rivals. Lattices are in the first one's axes. The other methods keep the main one's orientations, which needn't be their lowest, as the functionals differ in how far they favour a denser one. A phase that wasn't found may last in an orientation that fits less well. Two cells' levels are lined up by the mean electrostatic potential at their O atoms. There is no vibrational, surface or interface energy.", "known_errors": ["The checks against measurements give mean differences, for r²SCAN+rVV10 unless another method is named. Our marks were set beforehand. A value's is in brackets, and changes between compositions or stresses have to be within 50% of their size, with 80% going the right way.", "The polar phase's lattice constants, against measured ones of HfO2 with Ce, Y or Zr and of ZrO2: 0.6% off on 16 values (mark 1%). This met our marks.", "The HSE06 gap, against a film of Hf0.5Zr0.5O2: 6% too high on 1 value (mark 10%). This met our marks.", "The tetragonal phase's energy over the monoclinic's at 0 K, against the heats of that change in hot HfO2 and ZrO2: 28% too high on 2 values (mark 30%); the change is 98% off. This missed our marks.", "Whether the dopants with which one lab found a high remanent polarisation (Y, La, Sr, Ba, Nd, Sm and Er) favour polar over monoclinic HfO2, at 6.25%, more than those with a low one (Al, Ga, In, Mg, Co and Ni): 42 of 42 pairs go the right way. This met our marks. The order within either group wasn't tested.", "Which way HfO2's phases move with more Y, Sr, Ba, Mg or Ce, against experiment: 5 of 6 go the right way. This met our marks. The wrong one is Mg's.", "Other dopants weren't checked, nor the effects of vacancies or strain.", "VASP's r²SCAN+rVV10 differs by 6% on 23 energies (of 36 meV per formula unit on average).", "In undoped crystals, on 33 energies (of 47 meV per formula unit on average), the differences from the RPA are 6% for r²SCAN+rVV10, 33% for r²SCAN, 13% for PBEsol, 35% for LDA and 50% for HSE06.", "A doped cell's stress-free phases are searched twice, the second time harder. So a lower form may remain.", "Another quasi-random arrangement of the dopants changed 84 energies between phases by 24% on average, and 28 meV per formula unit at most."], "energy_over_the_polar_phase_meV_per_formula_unit": {"monoclinic (P2₁/c)": {"r²SCAN+rVV10": -30.3, "r²SCAN": -43.7, "PBEsol": -47.5, "LDA": -35.6, "HSE06": -52.7, "RPA@r²SCAN": -34.1, "methods_agree_on_the_sign": "yes"}, "antipolar orthorhombic (Pbca)": {"r²SCAN+rVV10": -13.2, "r²SCAN": -8.9, "PBEsol": -10.6, "LDA": -13.0, "HSE06": -6.4, "methods_agree_on_the_sign": "yes"}, "tetragonal (P4₂/nmc)": {"r²SCAN+rVV10": 32.5, "r²SCAN": 34.5, "PBEsol": 32.9, "LDA": 22.7, "HSE06": 37.0, "RPA@r²SCAN": 35.2, "methods_agree_on_the_sign": "yes"}, "best-oriented polar": {"r²SCAN+rVV10": 0.0, "r²SCAN": 0.0, "PBEsol": 0.0, "LDA": 0.0, "HSE06": 0.0, "RPA@r²SCAN": 0.0, "methods_agree_on_the_sign": "too close to tell"}}, "lowest_of_these": {"r²SCAN+rVV10": "monoclinic", "r²SCAN": "monoclinic", "PBEsol": "monoclinic", "LDA": "monoclinic", "HSE06": "monoclinic"}, "changes": {"from": "ZrO2, stress-free", "the monoclinic (P2₁/c) phase's energy over that of the polar phase in the film's named orientation, in meV per formula unit": {"r²SCAN+rVV10": 3.9, "r²SCAN": 6.7, "PBEsol": 5.2, "LDA": 3.9, "HSE06": 10.0, "RPA@r²SCAN": 5.2, "methods_agree_on_the_sign": "yes"}, "the antipolar orthorhombic (Pbca) phase's energy over that of the polar phase in the film's named orientation, in meV per formula unit": {"r²SCAN+rVV10": 0.6, "r²SCAN": 1.1, "PBEsol": 0.6, "LDA": 0.2, "HSE06": 1.0, "methods_agree_on_the_sign": "too close to tell"}, "the tetragonal (P4₂/nmc) phase's energy over that of the polar phase in the film's named orientation, in meV per formula unit": {"r²SCAN+rVV10": 5.7, "r²SCAN": 4.1, "PBEsol": 6.9, "LDA": 12.6, "HSE06": 5.3, "RPA@r²SCAN": 10.9, "methods_agree_on_the_sign": "yes"}, "the polar phase's gap, in eV": {"r²SCAN+rVV10": 0.0, "r²SCAN": 0.0, "PBEsol": 0.0, "LDA": 0.0, "HSE06": 0.0, "G₀W₀@r²SCAN": 0.0, "methods_agree_on_the_sign": "too close to tell"}, "the polar phase's last filled and first empty levels, in eV": {"HSE06": [0.0, 0.0]}}, "phases": {"polar orthorhombic (Pca2₁)": {"search": "PET-MAD relaxed 1 start, of which 1 kept this phase, and r²SCAN+rVV10 refined 1.", "r²SCAN+rVV10": {"a_b_c_A": [5.271, 5.061, 5.083], "volume_per_cation_site_A3": 33.9, "by_element": {"Zr": {"coordination": 6.8, "bond_A": 2.147, "bader_charge_e": 2.69}, "O": {"coordination": 3.4, "bond_A": 2.145, "bader_charge_e": -1.35}}, "mean_anion_shifts_from_fluorite_A": {"tetragonal_along_a": 0.358, "polar_along_c": 0.288, "antipolar_along_c": 0.281}, "mean_stress_in_the_plane_GPa": 0.0}, "r²SCAN": {"a_b_c_A": [5.286, 5.072, 5.097]}, "PBEsol": {"a_b_c_A": [5.257, 5.051, 5.07]}, "LDA": {"a_b_c_A": [5.213, 5.016, 5.03]}, "gap_eV": {"r²SCAN+rVV10": 4.4, "r²SCAN": 4.4, "PBEsol": 3.87, "LDA": 3.9, "HSE06": 5.52, "G₀W₀@r²SCAN": 5.76}}, "monoclinic (P2₁/c)": {"search": "PET-MAD relaxed 3 starts, of which 3 kept this phase, and r²SCAN+rVV10 refined 1.", "r²SCAN+rVV10": {"a_b_c_A": [5.271, 5.061, 5.269], "angles_deg": [81.5, 90.0, 90.0], "volume_per_cation_site_A3": 34.75, "by_element": {"Zr": {"coordination": 6.7, "bond_A": 2.142, "bader_charge_e": 2.68}, "O": {"coordination": 3.4, "bond_A": 2.141, "bader_charge_e": -1.34}}, "mean_stress_in_the_plane_GPa": -0.8}, "r²SCAN": {"a_b_c_A": [5.286, 5.072, 5.308], "angles_deg": [81.2, 90.0, 90.0]}, "PBEsol": {"a_b_c_A": [5.257, 5.051, 5.283], "angles_deg": [81.0, 90.0, 90.0]}, "LDA": {"a_b_c_A": [5.213, 5.016, 5.233], "angles_deg": [81.1, 90.0, 90.0]}, "gap_eV": {"r²SCAN+rVV10": 4.24, "r²SCAN": 4.18, "PBEsol": 3.62, "LDA": 3.66, "HSE06": 5.32}, "last_filled_and_first_empty_levels'_shifts_from_the_polar_phase_eV": {"HSE06": [-0.09, -0.29]}}, "antipolar orthorhombic (Pbca)": {"search": "PET-MAD relaxed 2 starts, of which 2 kept this phase, and r²SCAN+rVV10 refined 2.", "r²SCAN+rVV10": {"a_b_c_A": [5.271, 5.061, 5.036], "volume_per_cation_site_A3": 33.58, "by_element": {"Zr": {"coordination": 6.8, "bond_A": 2.149, "bader_charge_e": 2.69}, "O": {"coordination": 3.5, "bond_A": 2.147, "bader_charge_e": -1.34}}, "mean_stress_in_the_plane_GPa": -0.5}, "r²SCAN": {"a_b_c_A": [5.286, 5.072, 5.047]}, "PBEsol": {"a_b_c_A": [5.257, 5.051, 5.025]}, "LDA": {"a_b_c_A": [5.213, 5.016, 4.99]}, "gap_eV": {"r²SCAN+rVV10": 4.37, "r²SCAN": 4.35, "PBEsol": 3.82, "LDA": 3.85, "HSE06": 5.5}, "last_filled_and_first_empty_levels'_shifts_from_the_polar_phase_eV": {"HSE06": [-0.13, -0.15]}}, "tetragonal (P4₂/nmc)": {"search": "PET-MAD relaxed 1 start, of which 1 kept this phase, and r²SCAN+rVV10 refined 1.", "r²SCAN+rVV10": {"a_b_c_A": [5.271, 5.061, 5.078], "volume_per_cation_site_A3": 33.87, "by_element": {"Zr": {"coordination": 6.4, "bond_A": 2.148, "bader_charge_e": 2.69}, "O": {"coordination": 3.2, "bond_A": 2.148, "bader_charge_e": -1.35}}, "mean_stress_in_the_plane_GPa": 1.2}, "r²SCAN": {"a_b_c_A": [5.286, 5.072, 5.091]}, "PBEsol": {"a_b_c_A": [5.257, 5.051, 5.064]}, "LDA": {"a_b_c_A": [5.213, 5.016, 5.022]}, "gap_eV": {"r²SCAN+rVV10": 4.66, "r²SCAN": 4.66, "PBEsol": 4.08, "LDA": 4.08, "HSE06": 5.75}, "last_filled_and_first_empty_levels'_shifts_from_the_polar_phase_eV": {"HSE06": [-0.19, 0.05]}}, "best-oriented polar": {"search": "PET-MAD relaxed 2 starts, of which 2 kept this phase, and r²SCAN+rVV10 refined 2.", "r²SCAN+rVV10": {"a_b_c_A": [5.271, 5.061, 5.083], "volume_per_cation_site_A3": 33.9, "by_element": {"Zr": {"coordination": 6.8, "bond_A": 2.147, "bader_charge_e": 2.69}, "O": {"coordination": 3.4, "bond_A": 2.145, "bader_charge_e": -1.35}}, "mean_stress_in_the_plane_GPa": 0.0}, "r²SCAN": {"a_b_c_A": [5.286, 5.072, 5.097]}, "PBEsol": {"a_b_c_A": [5.257, 5.051, 5.07]}, "LDA": {"a_b_c_A": [5.213, 5.016, 5.03]}, "gap_eV": {"r²SCAN+rVV10": 4.4, "r²SCAN": 4.4, "PBEsol": 3.87, "LDA": 3.9, "HSE06": 5.52}, "last_filled_and_first_empty_levels'_shifts_from_the_polar_phase_eV": {"HSE06": [0.0, 0.0]}}, "non-polar orthorhombic (Pbcn)": {"not_found": "It wasn't found without stress, so it wasn't tried as a film."}}, "r²SCAN+rVV10_structure_of_the_polar_phase": {"cell_A": [[10.541, 0.0, 0.0], [0.0, 10.122, 0.0], [-0.002, -0.002, 10.166]], "fractional_positions": {"Zr": "0.0153 0.0085 0.0000; 0.0153 0.0085 0.5000; 0.9847 0.2415 0.2500; 0.9847 0.2415 0.7500; 0.0153 0.5085 0.0000; 0.0153 0.5085 0.5000; 0.9847 0.7415 0.2500; 0.9847 0.7415 0.7500; 0.2346 0.0085 0.2500; 0.2346 0.0085 0.7500; 0.2654 0.2415 0.0000; 0.2654 0.2415 0.5000; 0.2346 0.5085 0.2500; 0.2346 0.5085 0.7500; 0.2654 0.7415 0.0000; 0.2654 0.7415 0.5000; 0.5153 0.0085 0.0000; 0.5153 0.0085 0.5000; 0.4847 0.2415 0.2500; 0.4847 0.2415 0.7500; 0.5154 0.5085 0.0000; 0.5153 0.5085 0.5000; 0.4847 0.7415 0.2500; 0.4847 0.7415 0.7500; 0.7346 0.0085 0.2500; 0.7346 0.0085 0.7500; 0.7654 0.2415 0.0000; 0.7654 0.2415 0.5000; 0.7346 0.5085 0.2500; 0.7346 0.5085 0.7500; 0.7654 0.7415 0.0000; 0.7654 0.7415 0.5000", "O": "0.1341 0.1440 0.1257; 0.1159 0.1440 0.3757; 0.1341 0.1441 0.6257; 0.1159 0.1440 0.8757; 0.0662 0.4101 0.1809; 0.1837 0.4101 0.4310; 0.0662 0.4101 0.6809; 0.1837 0.4101 0.9310; 0.1341 0.6440 0.1257; 0.1159 0.6440 0.3757; 0.1341 0.6441 0.6257; 0.1159 0.6440 0.8757; 0.0662 0.9101 0.1809; 0.1837 0.9101 0.4310; 0.0662 0.9101 0.6809; 0.1837 0.9101 0.9310; 0.3841 0.1059 0.1257; 0.3659 0.1060 0.3757; 0.3841 0.1059 0.6257; 0.3659 0.1060 0.8757; 0.3163 0.3399 0.1811; 0.4337 0.3399 0.4310; 0.3163 0.3399 0.6811; 0.4337 0.3399 0.9310; 0.3841 0.6059 0.1257; 0.3659 0.6060 0.3757; 0.3841 0.6059 0.6257; 0.3659 0.6060 0.8757; 0.3163 0.8399 0.1811; 0.4337 0.8399 0.4310; 0.3163 0.8399 0.6811; 0.4337 0.8399 0.9310; 0.6341 0.1441 0.1257; 0.6159 0.1440 0.3757; 0.6341 0.1440 0.6257; 0.6159 0.1440 0.8757; 0.5662 0.4101 0.1809; 0.6837 0.4101 0.4310; 0.5662 0.4101 0.6809; 0.6837 0.4100 0.9310; 0.6341 0.6441 0.1257; 0.6159 0.6440 0.3757; 0.6341 0.6440 0.6257; 0.6159 0.6440 0.8757; 0.5662 0.9101 0.1809; 0.6837 0.9100 0.4310; 0.5662 0.9101 0.6809; 0.6837 0.9101 0.9310; 0.8841 0.1059 0.1257; 0.8659 0.1060 0.3757; 0.8841 0.1059 0.6257; 0.8659 0.1060 0.8757; 0.8163 0.3399 0.1811; 0.9337 0.3399 0.4310; 0.8163 0.3399 0.6811; 0.9337 0.3399 0.9310; 0.8841 0.6059 0.1257; 0.8659 0.6060 0.3757; 0.8841 0.6059 0.6257; 0.8659 0.6060 0.8757; 0.8163 0.8399 0.1811; 0.9337 0.8399 0.4310; 0.8163 0.8399 0.6811; 0.9337 0.8399 0.9310"}}, "run_times": ["one phase's search with PET-MAD, and its r²SCAN+rVV10 relaxations in our DFT code, 5 runs (96 atoms): 53 to 155 s each on 4 vCPUs (AMD EPYC).", "tighter r²SCAN+rVV10 relaxations of the phases in our DFT code, 6 runs (96 atoms): 39 to 112 s each on 8 vCPUs (AMD EPYC).", "one phase's r²SCAN+rVV10 relaxations in our DFT code as a clamped film, with starts and steps from PET-MAD, 5 runs (96 atoms): 73 to 178 s each on 4 vCPUs (AMD EPYC).", "r²SCAN+rVV10 single points in our DFT code, with a search for lower electronic states and Bader charges (96 atoms): 887 s on 8 vCPUs (AMD EPYC).", "the phases, bands and saddle relaxed again in r²SCAN, in our DFT code, with steps from PET-MAD (96 atoms): 1,332 s on 8 vCPUs (AMD EPYC).", "tighter r²SCAN relaxations of the phases in our DFT code (96 atoms): 171 s on 8 vCPUs (AMD EPYC).", "r²SCAN single points in our DFT code, with a search for lower electronic states (96 atoms): 252 s on 16 vCPUs (AMD EPYC).", "the phases, bands and saddle relaxed again in PBEsol, in our DFT code, with steps from PET-MAD (96 atoms): 946 s on 4 vCPUs (AMD EPYC).", "tighter PBEsol relaxations of the phases in our DFT code (96 atoms): 292 s on 8 vCPUs (Intel Xeon).", "PBEsol single points in our DFT code, with a search for lower electronic states (96 atoms): 54 s on 16 vCPUs (AMD EPYC).", "the phases, bands and saddle relaxed again in LDA, in our DFT code, with steps from PET-MAD (96 atoms): 1,463 s on 4 vCPUs (AMD EPYC).", "tighter LDA relaxations of the phases in our DFT code (96 atoms): 248 s on 8 vCPUs (AMD EPYC).", "LDA single points in our DFT code, with a search for lower electronic states (96 atoms): 52 s on 16 vCPUs (AMD EPYC).", "HSE06 single points in our DFT code, with a search for lower electronic states (96 atoms): 65 s on one H200.", "single point with r²SCAN, then the RPA, in our DFT code, 7 runs (12 atoms): 19 to 28 s each on one H200.", "single point with r²SCAN, then GW, in our DFT code (12 atoms): 15 s on one H200."]}